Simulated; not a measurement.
{"film": "hydrogenated amorphous silicon carbonitride (SiCN:H) with 39% H", "gas": "H₂", "method": "Plane-wave PAW DFT in VASP 6.6.1, at Γ, in fixed periodic cells with one neutral molecule or atom of the gas. The learned potential PET-MAD-S 1.6, with D3, proposed the sites and paths, and chose the optimiser's steps. Any structure here was then relaxed on r²SCAN+rVV10's own forces, with a cutoff of 400 eV and VASP's standard PAW datasets for most non-metals. Those settings also gave the vibrations, and leave multiple bonds such as N₂'s about 1% too long. Energies are single points at those structures, with more accurate datasets and a cutoff of 600 eV, in r²SCAN+rVV10, rev-vdW-DF2, PBE0-D3(BJ) and r²SCAN. The last lacks long-range dispersion, and any of them may prefer another site or path than the first's. Spin is assumed to be absent. Energies have no zero-point or thermal term, unless they say so.", "cells": "The film is modelled by 5 periodic cells, with no surface, which were chosen from 12 for a low energy and a wide gap. Each was built from chosen groups, with no dangling bond, by Wooten, Winer and Weaire's bond switching on our own rough springs, at a chosen 1.9 g/cm³, so its chemistry is assumed, and a deposited film has more defects. The learned potential PET-MAD-S 1.6 then relaxed each, with or without a brief anneal, and kept whichever of 50 or more local disturbances lowered it, and r²SCAN+rVV10 relaxed it to zero stress. This case tried 5 of them, with their atoms relaxed again in VASP.", "check_against_measurements": "This case has no verdict of its own. r²SCAN+rVV10's medians, with zero-point energy, were compared with measurements by marks that were set beforehand. For He, Ne, H₂, O₂, Ar and N₂ in plain, melt-quenched amorphous SiO₂ they're 0.07 eV from silica glass's heats of solution on average, and five bind too strongly. That passes the mark of 0.1 eV, but is 64% of their mean size, so it shows little more than that they're small. SiO₂ of ordinary density that was built by bond switching does the same.", "known_errors": "These are in r²SCAN+rVV10, with percentages of the values' mean size. A case's cells scatter by 0.12 eV (33%) on average, as a standard deviation, so a median of five is itself rough. In cells of 22 films, nearly all of light elements, eight k-points, relaxing at the final settings, or single points in a second code (our DFT code) each moved the value by at most 0.006 eV (under 2%) on average, as did eight copies of the cell with one molecule, in the learned potential. A harder search from another seed found a site more than 0.05 eV lower in 1 of 30 cells, by 0.38 eV (57% of that one).", "film_alone": {"atoms_in_a_cell": {"Si": 36, "N": 22, "C": 28, "H": 54}, "density_g_per_cm3": 1.9, "median_gap_at_Γ_eV": {"r²SCAN+rVV10": 3.89, "rev-vdW-DF2": 3.31, "PBE0-D3(BJ)": 5.46, "r²SCAN": 3.99}}, "definitions": "A cell's energy of solution is that of moving one molecule or atom from the vacuum to the lowest site found in that cell, and is negative where it binds. The gas has to stay whole, with no new covalent bond, though it may bind to a metal's ion, and H₂O, NH₃, HF and H₂ to any cation. The potential relaxed it from dozens of starts in each cell, and r²SCAN+rVV10 from the lowest few of those. A real film also has rare sites that cells so small lack, which could hold the first of a gas more tightly. The gas's vibrations are harmonic, with the film held. One whose force constant is negative or under 0.05 eV/Å² is listed as soft, and is raised to that wherever it's used. The film's strain energy is that of its atoms as they stand, with the gas taken away, minus the relaxed film's. Two of the film's atoms count as bonded up to 0.33 Å beyond their covalent radii's sum, but not a metal to a metal, Si or Ge, nor two cations that only share an edge. A bond is listed as broken or made only if their distance also changes by more than 0.5 Å.", "cells_with_a_value": 5, "free_gas_in_r²SCAN+rVV10": {"bonds_Å": [0.742], "wavenumbers_per_cm": [4400]}, "median_energy_of_solution_eV": {"r²SCAN+rVV10": -0.12, "rev-vdW-DF2": -0.13, "PBE0-D3(BJ)": -0.16, "r²SCAN": -0.03}, "methods_with_dispersion_agree": {"on_the_sign": true, "spread_eV": 0.04, "as_a_percent_of_r²SCAN+rVV10's": 33}, "r²SCAN+rVV10's_median_with_the_gas's_zero-point_energy_eV": -0.06, "by_cell": {"cell 1": {"energy_above_the_free_gas_eV": {"r²SCAN+rVV10": -0.1, "rev-vdW-DF2": -0.13, "PBE0-D3(BJ)": -0.13, "r²SCAN": -0.03}, "r²SCAN+rVV10": {"zero-point_energy_above_the_free_gas's_eV": 0.04, "gas's_wavenumbers_per_cm": ["soft", "soft", "soft", 160, 220, 4340], "gas's_bonds_Å": [0.747], "nearest_contacts_Å": "H···H 2.62, H···H 2.62, H···H 2.68, H···H 2.76, H···H 2.89, H···H 2.96", "gas's_Bader_charge": 0.0, "from_its_centre_to_the_untouched_film's_nearest_atom_Å": 2.61, "film's_largest_move_Å": "H 0.02", "film's_strain_energy_eV": 0.0, "film's_bonds_changed": "none", "gas's_atoms_from_its_centre_Å": "H 0.27 0.26 0.02; H -0.27 -0.26 -0.02", "film's_atoms_within_4_Å_of_that_centre": "H -1.73 1.90 0.45; H -2.45 -0.25 -1.56; H 1.04 2.69 0.63; H 2.97 -0.23 -0.25; H -2.97 -0.35 1.01; H 0.95 1.53 2.60; H -0.02 -1.51 2.88; H 2.17 -1.38 2.03; H -2.17 -2.57 -0.72; N -2.32 2.69 0.19; H 2.82 1.38 -1.94; H 3.60 0.19 1.34; C 3.88 0.06 0.29; C -3.22 -0.18 -2.33"}}, "cell 2": {"energy_above_the_free_gas_eV": {"r²SCAN+rVV10": -0.14, "rev-vdW-DF2": -0.15, "PBE0-D3(BJ)": -0.16, "r²SCAN": -0.05}, "r²SCAN+rVV10": {"zero-point_energy_above_the_free_gas's_eV": 0.06, "gas's_wavenumbers_per_cm": [140, 140, 190, 270, 330, 4310], "gas's_bonds_Å": [0.749], "nearest_contacts_Å": "H···H 2.61, H···H 2.63, H···H 2.65, H···H 2.67, H···H 2.71, H···N 2.77", "gas's_Bader_charge": 0.0, "from_its_centre_to_the_untouched_film's_nearest_atom_Å": 2.59, "film's_largest_move_Å": "H 0.03", "film's_strain_energy_eV": 0.0, "film's_bonds_changed": "none", "gas's_atoms_from_its_centre_Å": "H 0.26 -0.26 0.08; H -0.25 0.26 -0.08", "film's_atoms_within_4_Å_of_that_centre": "H -1.43 -1.88 -1.06; H -1.49 -2.22 0.75; H -1.91 -0.66 2.00; H -2.84 0.64 -0.34; H 1.13 -0.59 -2.65; H 2.83 -0.73 -0.40; H -1.63 2.38 0.71; H 0.43 -1.29 2.72; N 1.49 -2.64 0.80; H 3.26 0.86 -1.03; C 0.81 -1.54 -3.07; H -0.37 3.51 0.22; N -1.28 -3.19 0.99; C -1.95 -2.36 -1.90; C 3.65 -0.02 -0.51; Si 1.42 -2.36 2.49; C -2.99 -0.52 2.14; C -1.35 3.44 0.71; Si 0.21 -3.79 0.42; Si -1.06 -1.59 -3.35; Si -3.82 -0.04 0.56; H -1.54 -0.18 -3.53; H 3.96 0.29 0.50"}}, "cell 3": {"energy_above_the_free_gas_eV": {"r²SCAN+rVV10": -0.12, "rev-vdW-DF2": -0.13, "PBE0-D3(BJ)": -0.16, "r²SCAN": -0.04}, "r²SCAN+rVV10": {"zero-point_energy_above_the_free_gas's_eV": 0.07, "gas's_wavenumbers_per_cm": [120, 180, 220, 260, 370, 4320], "gas's_bonds_Å": [0.748], "nearest_contacts_Å": "H···H 2.17, H···H 2.45, H···H 2.57, H···H 2.69, H···H 2.69, H···H 2.84", "gas's_Bader_charge": 0.0, "from_its_centre_to_the_untouched_film's_nearest_atom_Å": 2.2, "film's_largest_move_Å": "H 0.12", "film's_strain_energy_eV": 0.0, "film's_bonds_changed": "none", "gas's_atoms_from_its_centre_Å": "H 0.29 -0.23 0.02; H -0.29 0.23 -0.02", "film's_atoms_within_4_Å_of_that_centre": "H 0.26 -0.09 2.18; H 0.48 2.26 -1.14; H -2.40 -0.91 -0.93; H -2.20 -0.08 1.85; H 0.32 -2.32 -1.68; H 0.19 -2.63 1.53; H 1.34 2.79 0.30; N 0.34 -0.59 3.07; C 0.82 3.14 -0.58; N 3.16 -1.00 -0.15; N 1.89 -0.42 -2.70; Si 3.15 -0.05 -1.57; Si 1.44 -2.12 -2.65; C -3.45 -0.68 -1.16; H -0.08 3.69 -0.28; H 2.89 1.53 1.79; C -3.29 -0.01 1.82; Si 0.30 -2.31 2.98; N 3.29 1.53 -1.10; N -3.25 2.15 -0.19; H -2.83 2.63 0.60; Si -3.93 0.59 0.17"}}, "cell 4": {"energy_above_the_free_gas_eV": {"r²SCAN+rVV10": -0.1, "rev-vdW-DF2": -0.11, "PBE0-D3(BJ)": -0.13, "r²SCAN": -0.01}, "r²SCAN+rVV10": {"zero-point_energy_above_the_free_gas's_eV": 0.07, "gas's_wavenumbers_per_cm": ["soft", 210, 250, 280, 310, 4330], "gas's_bonds_Å": [0.747], "nearest_contacts_Å": "H···H 2.29, H···H 2.33, H···H 2.49, H···H 2.50, H···H 2.65, H···H 2.69", "gas's_Bader_charge": -0.01, "from_its_centre_to_the_untouched_film's_nearest_atom_Å": 2.32, "film's_largest_move_Å": "H 0.21", "film's_strain_energy_eV": 0.01, "film's_bonds_changed": "none", "gas's_atoms_from_its_centre_Å": "H 0.22 -0.21 -0.22; H -0.22 0.21 0.22", "film's_atoms_within_4_Å_of_that_centre": "H -1.20 -0.70 2.07; H 0.05 2.59 -0.48; H 0.56 -1.98 -1.69; H 2.14 1.61 -0.12; H 2.70 -0.30 -0.01; H 1.20 0.87 2.41; H -1.67 1.13 -2.33; C 0.21 2.96 -1.50; N 3.11 -0.99 -0.63; H -1.87 0.84 2.61; C -1.53 -0.14 2.95; N 2.65 1.76 -0.98; Si 1.50 1.90 -2.34; C 0.77 0.38 -3.27; Si 0.25 -1.48 -3.05; H 1.76 2.88 1.21; H -0.76 2.95 -1.98; H 1.69 -2.58 1.98; H -3.62 0.94 -0.84; C 1.16 1.15 3.47; H -3.71 -1.14 -0.93"}}, "cell 5": {"energy_above_the_free_gas_eV": {"r²SCAN+rVV10": -0.12, "rev-vdW-DF2": -0.14, "PBE0-D3(BJ)": -0.16, "r²SCAN": -0.03}, "r²SCAN+rVV10": {"zero-point_energy_above_the_free_gas's_eV": 0.07, "gas's_wavenumbers_per_cm": ["soft", 150, 210, 340, 360, 4300], "gas's_bonds_Å": [0.749], "nearest_contacts_Å": "H···H 2.39, H···H 2.64, H···H 2.69, H···N 2.75, H···H 2.95, H···H 2.99", "gas's_Bader_charge": -0.01, "from_its_centre_to_the_untouched_film's_nearest_atom_Å": 2.4, "film's_largest_move_Å": "H 0.06", "film's_strain_energy_eV": 0.0, "film's_bonds_changed": "none", "gas's_atoms_from_its_centre_Å": "H 0.28 -0.19 -0.15; H -0.28 0.19 0.15", "film's_atoms_within_4_Å_of_that_centre": "H 1.43 1.26 1.42; H -0.59 -1.80 1.85; H -1.48 -2.23 -0.16; N -2.10 1.83 1.43; H 1.79 2.52 -0.56; H 3.19 -0.43 0.32; N 2.00 1.29 2.27; H 1.23 -2.74 -1.39; H -0.30 -0.50 3.26; H 0.89 -3.14 0.71; N -0.92 -2.39 2.61; H -3.03 -1.65 1.46; C -0.40 0.47 3.74; Si -1.74 3.34 0.66; H -1.86 2.91 -1.71; H -3.53 1.09 -1.13; Si -1.46 1.85 3.09"}}}, "run_times": ["r²SCAN+rVV10 relaxation and vibrations of the free gas, in VASP (2 atoms): 198 s on 16 vCPUs (AMD EPYC).", "single points in r²SCAN+rVV10, then rev-vdW-DF2, then r²SCAN, then PBE0-D3(BJ), in VASP, 16 runs (2 to 142 atoms): 162 to 1,290 s each on 16 vCPUs (AMD EPYC, Intel Xeon).", "r²SCAN+rVV10 relaxation of the film alone, in VASP, 6 runs (140 atoms): 214 to 271 s each on 16 vCPUs (AMD EPYC, Intel Xeon).", "the search for sites and paths with the learned potential PET-MAD-S 1.6, 5 runs (142 atoms): 1,997 to 5,208 s each on 16 vCPUs (AMD EPYC).", "r²SCAN+rVV10 relaxation of the gas at a site, in VASP, 20 runs (142 atoms): 132 to 532 s each on 16 vCPUs (AMD EPYC, Intel Xeon).", "r²SCAN+rVV10 search for the saddle at a top, in VASP, 15 runs (142 atoms): 269 to 1,260 s each on 16 vCPUs (AMD EPYC, Intel Xeon).", "r²SCAN+rVV10 relaxations from both sides of the highest top, in VASP, 5 runs (142 atoms): 734 to 1,040 s each on 16 vCPUs (AMD EPYC, Intel Xeon).", "single points in r²SCAN+rVV10, in VASP, 10 runs (140 atoms): 171 to 413 s each on 16 vCPUs (AMD EPYC, Intel Xeon).", "r²SCAN+rVV10 vibrations of the gas in the held film, in VASP, 10 runs (142 atoms): 401 to 888 s each on 16 vCPUs (AMD EPYC, Intel Xeon)."]}